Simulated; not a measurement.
{"formula": "Zr3Rh5", "space_group": "Cmcm", "property": "plasma frequency and Fermi velocity", "method": {"name": "r²SCAN", "program": "The DFT code and BoltzTraP2 26.3.1", "known_error": "In our tests on 28 metals, its plasma frequencies missed the measured ones by 13% in the median and were mostly too high, most of all in the magnets Fe and FeSn, at 1.7 and 2.6 times the measured."}, "notes": ["BoltzTraP2 interpolated the bands from 936 irreducible k-points. The sums over the Fermi surface are at 300 K, without spin–orbit coupling. The plasma frequency is Drude's, unscreened. All electrons are taken to have one mean free path λ, which isn't calculated. Correlations that make electrons heavier are left out."], "values": {"plasma_frequency_eV": 2.74, "rms_fermi_velocity_1e5_m_per_s": 3.66, "resistivity_times_mean_free_path_1e-16_ohm_m2": 25.7, "lowest_plasma_frequency_eV": 2.62, "highest_plasma_frequency_eV": 2.91, "resistivity_times_mean_free_path_along_best_axis_1e-16_ohm_m2": 22.3, "resistivity_times_mean_free_path_along_worst_axis_1e-16_ohm_m2": 28.5}, "structure": {"cell": {"a": 8.719, "b": 7.006, "c": 8.618}, "sites": [["Zr", "4c", 0, 0.0647, 0.25], ["Zr", "8e", 0.2928, 0, 0], ["Rh", "4c", 0, 0.4882, 0.25], ["Rh", "8f", 0, 0.2113, 0.5263], ["Rh", "8g", 0.2354, 0.7587, 0.25]], "relaxed_in": "r²SCAN", "starting_structure": "a calculated one from the Materials Project"}, "ground_state": {"method": "r²SCAN", "program": "dft", "energy_above_hull_meV_per_atom": 0, "magnetic_order": "none"}, "notes_on_the_results": {"notes": ["The plasma frequency is 2.91 eV along a, 2.68 along b and 2.62 along c, with a root mean square of 2.74. On their own k-mesh, these sums have 0.35 states per eV and atom at the Fermi level.", "The resistivity times λ is 22.3 × 10⁻¹⁶ Ω m² along a, 27.1 along b and 28.5 along c, with a harmonic mean of 25.7."]}, "run_times": {"this_property": ["r²SCAN single point with band energies, 8 runs (16 atoms, 192 k-points): from 12 s (bands at 64 k-points) to 38 s (bands at 468 k-points) on 16 vCPUs (AMD EPYC), summing to 3.7 min.", "BoltzTraP2, band interpolation and Boltzmann transport, 4 runs (16 atoms): from 3 s (9 bands, 64 irreducible k-points) to 8 s (10 bands, 936 irreducible k-points) on 4 vCPUs (AMD EPYC), summing to 19 s.", "Together these used 60 vCPU-minutes."]}}